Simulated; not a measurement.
{"material": "MoN on β-Ga₂O₃(100)", "family": "contacts to zinc oxide and gallium oxide", "design": {"semiconductor": "beta-Ga2O3", "face": "(100)", "contact": "MoN"}, "name": "MoN on β-Ga₂O₃(100)", "semiconductor": "beta-Ga2O3", "semiconductor_face": "(100)", "contact": "MoN", "contact_structure": "rock salt", "contact_space_group": "Fm-3m", "spin": "none, so any magnetic order is left out", "terminating_element": null, "segregated_element": null, "method": "Periodic cells of alternating semiconductor and contact, each with two interfaces and its own orientation of the contact, which takes the strain. The learned potential PET-MAD chose each cell's endings and arrangement. The DFT code then relaxed all but the semiconductor's middle in r²SCAN (PAW, 480 eV). A barrier joins r²SCAN's Fermi level to the bulk's HSE06 band edges through the electrostatic potential in that middle. It and the interface energy are means of the cell's two interfaces. The interface energy is against the bulk semiconductor and a bulk supercell of the strained contact that is free to distort, at the chemical potentials given, which are in the middle of any range that is left free, and against the pure element for any added atoms. That supercell has the area in which the cell was searched, and is at least 8 Å thick. The interface energy with no reservoir has each cell at the potentials that favour it least, of those that the two crystals allow. A relaxation has settled once its forces are under 0.12 eV/Å and the next step promises under 0.03 eV, or once they are under 0.35 eV/Å and two steps have gained under 0.03 eV.", "check_against_measurements": {"summary": "This method failed its comparison with measurements on such contacts. Against published electron barriers of 28 contacts on ZnO and β-Ga₂O₃, it was 0.57 eV off (root mean square), and 0.28 eV too low on average. The difference between two contacts was 0.75 eV off, which is worse than the 0.25 eV of predicting none, as it makes barriers vary with the metal far more than measured ones do. Compounds and interface energies are unchecked. That comparison came before the search was made to favour stoichiometric faces, and a rerun of most of its cases was still worse than predicting none. The calculated gaps of ZnO and β-Ga₂O₃ are only 2.50 and 4.19 eV, against a measured 3.35 (as quoted in Allen's thesis, University of Canterbury, 2008) and 4.88 (as quoted by Mock et al., Physical Review B 96, 245205, 2017), so hole barriers are probably too low. So these values are this method's, and aren't known to be a real contact's.", "properties": {}}, "notes": ["every interface is clean and at 0 K; the search lets the outer 3 to 4 Å of each crystal mix, which for a reactive metal can take up most or all of the contact, as that may be only 11 Å thick", "the search is short and can miss the lowest arrangement, and the barriers have no image lowering or band bending", "the k-mesh is shifted to leave out the zone's centre, so states at a band's very edge aren't sampled; a negative barrier means that the Fermi level lies in the band, and its size is rough", "in choosing the cells, any more or less O than a stoichiometric face has was priced at whichever end of the semiconductor's range of chemical potentials favours it least"], "caution": "Some of these results are doubtful; see the notes after them.", "electron_barrier_eV": 0.05, "hole_barrier_eV": 4.13, "hse06_band_gap_eV": 4.19, "interface_energy_J_per_m2": -0.37, "interface_energy_with_no_reservoir_J_per_m2": -0.33, "values_are": "means over the cells", "cells_without_a_result": 0, "barrier_standard_error_eV": 0.27, "barrier_standard_error_is": "from the 0.27 eV by which such a contact's cells usually scatter", "chemical_potentials_against_the_elements_eV": {"Ga": -2.61, "O": -1.74, "Mo": -0.08, "N": -0.08}, "cells": [{"contact_face": "(100)", "contact_strains_percent": [-0.6, -5.0], "area_angstrom2": 35.3, "formula": "Ga32Mo22N24O48", "electron_barrier_eV": 0.05, "hole_barrier_eV": 4.13, "interface_energy_J_per_m2": -0.37, "k_mesh": [6, 4, 1], "largest_force_eV_per_angstrom": 0.038, "relaxation_settled": true, "thickest_mixed_layer_angstrom": 0.0, "contact_atoms": 46, "contact_atoms_over_3.6_angstrom_from_the_semiconductors": 32, "structure_from_the_learned_potential": {"lattice_angstrom": [[0.0, 5.808, 0.0], [-6.077, 0.0, 0.0], [3.026, -2.828, 37.122]], "species": ["N", "N", "N", "N", "Mo", "Mo", "Mo", "Mo", "Mo", "Mo", "Mo", "N", "N", "N", "N", "O", "O", "O", "Ga", "Ga", "O", "Ga", "Ga", "O", "O", "O", "O", "Ga", "Ga", "Ga", "Ga", "O", "O", "O", "O", "O", "O", "O", "O", "Ga", "Ga", "Ga", "Ga", "O", "O", "O", "O", "Ga", "Ga", "Ga", "Ga", "O", "O", "O", "O", "O", "O", "O", "O", "Ga", "Ga", "Ga", "Ga", "O", "O", "O", "O", "Ga", "Ga", "Ga", "Ga", "O", "O", "O", "O", "O", "O", "O", "O", "Ga", "Ga", "Ga", "Ga", "O", "O", "O", "O", "Ga", "Ga", "O", "Ga", "Ga", "O", "O", "O", "N", "N", "N", "N", "Mo", "Mo", "Mo", "Mo", "Mo", "Mo", "Mo", "N", "N", "N", "N", "Mo", "Mo", "Mo", "Mo", "N", "N", "N", "N", "Mo", "Mo", "Mo", "Mo", "N", "N", "N", "N"], "cartesian_positions_angstrom": [[-1.596, 1.491, -15.462], [-1.82, 4.302, -15.413], [-4.872, 1.432, -15.362], [-4.658, 4.364, -15.333], [-3.222, 0.108, -15.103], [-0.237, 5.644, -15.076], [-3.272, 2.729, -15.014], [-0.2, 3.03, -15.002], [-1.606, 1.42, -13.256], [-1.514, 4.448, -13.166], [-4.496, 1.377, -13.159], [-3.078, 5.761, -13.068], [-0.022, 0.053, -13.066], [-3.039, 2.93, -12.964], [-0.06, 2.865, -12.96], [-1.543, 1.633, -11.065], [-4.534, 1.564, -11.026], [-1.506, 4.296, -11.011], [-6.042, 2.974, -10.863], [-3.072, 2.994, -10.835], [-4.56, 4.192, -10.846], [-1.519, 0.087, -10.012], [-4.556, -0.003, -9.995], [-0.01, 0.081, -9.003], [-3.026, 0.069, -8.999], [-0.019, 2.875, -8.948], [-3.018, 2.881, -8.932], [-4.561, 2.92, -7.889], [-1.514, 2.922, -7.849], [0.0, 5.749, -7.036], [-3.038, 5.746, -7.035], [-4.559, 4.539, -7.049], [-1.516, 4.539, -7.012], [-4.558, 1.344, -6.91], [-1.517, 1.338, -6.894], [-3.042, 0.149, -5.073], [0.005, 0.15, -5.072], [-3.038, 2.77, -4.931], [0.0, 2.77, -4.931], [-1.519, 1.561, -4.864], [-4.557, 1.561, -4.864], [-3.038, 4.38, -4.054], [0.0, 4.38, -4.054], [-1.519, 4.423, -3.02], [-4.557, 4.423, -3.02], [-1.519, 1.426, -2.931], [-4.557, 1.426, -2.931], [0.0, 1.469, -1.897], [-3.038, 1.469, -1.897], [-1.519, 4.288, -1.087], [-4.557, 4.288, -1.087], [0.0, 3.079, -1.02], [-3.038, 3.079, -1.02], [0.0, 5.69, -0.913], [-3.038, 5.69, -0.913], [-1.519, 4.504, 0.913], [-4.557, 4.504, 0.913], [-1.519, 1.308, 1.02], [-4.557, 1.308, 1.02], [0.0, 0.099, 1.087], [-3.038, 0.099, 1.087], [-1.519, 2.918, 1.897], [-4.557, 2.918, 1.897], [0.0, 2.961, 2.931], [-3.038, 2.961, 2.931], [0.0, 5.772, 3.02], [-3.038, 5.772, 3.02], [-4.557, 0.006, 4.054], [-1.519, 0.006, 4.054], [0.0, 2.826, 4.864], [-3.038, 2.826, 4.864], [-4.557, 1.616, 4.931], [-1.519, 1.616, 4.931], [-4.562, 4.238, 5.074], [-1.514, 4.237, 5.073], [-3.037, 3.047, 6.894], [-0.0, 3.041, 6.91], [-3.037, 5.654, 7.015], [-0.002, 5.654, 7.05], [-4.558, 4.448, 7.036], [-1.52, 4.445, 7.036], [-3.033, 1.465, 7.85], [-0.002, 1.467, 7.889], [-4.538, 1.504, 8.932], [-1.536, 1.508, 8.946], [-4.548, 4.313, 9.0], [-1.53, 4.303, 9.003], [-0.001, 4.389, 9.998], [-3.04, 4.298, 10.012], [-0.003, 0.194, 10.851], [-4.59, 1.394, 10.836], [-1.487, 1.408, 10.862], [-3.028, 0.091, 11.007], [-6.058, 2.82, 11.028], [-3.057, 2.75, 11.062], [-4.554, 1.467, 12.965], [-1.581, 1.517, 12.97], [-1.536, 4.343, 13.063], [-4.599, 4.422, 13.057], [-6.035, 3.006, 13.16], [-3.042, 5.741, 13.17], [-3.115, 2.972, 13.263], [-1.753, 1.334, 15.019], [-4.777, 1.662, 15.022], [-1.74, 4.549, 15.081], [-4.778, 4.252, 15.096], [-0.093, 0.053, 15.34], [-0.336, 2.929, 15.366], [-3.361, 0.048, 15.4], [-3.116, 2.927, 15.458], [-3.065, 2.933, 17.645], [-0.373, 2.946, 17.636], [-3.416, 0.06, 17.624], [-0.042, 0.042, 17.593], [-4.766, 1.643, 17.299], [-1.711, 1.354, 17.327], [-4.751, 4.258, 17.323], [-1.722, 4.545, 17.352], [-1.695, 1.657, 19.546], [-4.788, 1.354, 19.488], [-1.743, 4.248, 19.51], [-4.734, 4.582, 19.487], [-3.092, 0.085, 19.778], [-0.344, 0.032, 19.803], [-3.384, 2.94, 19.787], [-0.048, 2.99, 19.77]]}, "structure_relaxed_in_r2scan": {"lattice_angstrom": [[0.0, 5.808, 0.0], [-6.077, 0.0, 0.0], [3.046, -2.872, 37.048]], "species": ["N", "N", "N", "N", "Mo", "Mo", "Mo", "Mo", "Mo", "Mo", "Mo", "N", "N", "N", "N", "O", "O", "O", "Ga", "Ga", "O", "Ga", "Ga", "O", "O", "O", "O", "Ga", "Ga", "Ga", "Ga", "O", "O", "O", "O", "O", "O", "O", "O", "Ga", "Ga", "Ga", "Ga", "O", "O", "O", "O", "Ga", "Ga", "Ga", "Ga", "O", "O", "O", "O", "O", "O", "O", "O", "Ga", "Ga", "Ga", "Ga", "O", "O", "O", "O", "Ga", "Ga", "Ga", "Ga", "O", "O", "O", "O", "O", "O", "O", "O", "Ga", "Ga", "Ga", "Ga", "O", "O", "O", "O", "Ga", "Ga", "O", "Ga", "Ga", "O", "O", "O", "N", "N", "N", "N", "Mo", "Mo", "Mo", "Mo", "Mo", "Mo", "Mo", "N", "N", "N", "N", "Mo", "Mo", "Mo", "Mo", "N", "N", "N", "N", "Mo", "Mo", "Mo", "Mo", "N", "N", "N", "N"], "cartesian_positions_angstrom": [[-1.551, 1.487, -15.369], [-1.814, 4.33, -15.355], [-4.863, 1.45, -15.301], [-4.627, 4.412, -15.322], [-3.226, 0.17, -15.03], [-0.203, 5.603, -15.024], [-3.24, 2.716, -14.974], [-0.177, 3.093, -14.963], [-1.625, 1.428, -13.234], [-1.496, 4.45, -13.152], [-4.45, 1.364, -13.129], [-3.102, 5.7, -13.014], [0.01, 0.059, -13.052], [-3.053, 2.918, -12.881], [-0.057, 2.864, -12.916], [-1.537, 1.638, -11.008], [-4.534, 1.563, -10.978], [-1.508, 4.307, -10.971], [-6.042, 2.976, -10.881], [-3.072, 3.009, -10.843], [-4.569, 4.187, -10.774], [-1.52, 0.091, -9.99], [-4.56, 0.002, -9.974], [-0.013, 0.074, -8.958], [-3.028, 0.064, -8.959], [-0.022, 2.878, -8.915], [-3.019, 2.888, -8.9], [-4.563, 2.926, -7.892], [-1.515, 2.925, -7.846], [-0.002, 5.745, -7.03], [-3.04, 5.741, -7.031], [-4.562, 4.531, -6.991], [-1.518, 4.532, -6.958], [-4.559, 1.347, -6.876], [-1.52, 1.339, -6.859], [-3.044, 0.158, -5.038], [0.005, 0.159, -5.036], [-3.038, 2.77, -4.931], [0.0, 2.77, -4.931], [-1.519, 1.561, -4.864], [-4.557, 1.561, -4.864], [-3.038, 4.38, -4.054], [0.0, 4.38, -4.054], [-1.519, 4.423, -3.02], [-4.557, 4.423, -3.02], [-1.519, 1.426, -2.931], [-4.557, 1.426, -2.931], [0.0, 1.469, -1.897], [-3.038, 1.469, -1.897], [-1.519, 4.288, -1.087], [-4.557, 4.288, -1.087], [0.0, 3.079, -1.02], [-3.038, 3.079, -1.02], [0.0, 5.69, -0.913], [-3.038, 5.69, -0.913], [-1.519, 4.504, 0.913], [-4.557, 4.504, 0.913], [-1.519, 1.308, 1.02], [-4.557, 1.308, 1.02], [0.0, 0.099, 1.087], [-3.038, 0.099, 1.087], [-1.519, 2.918, 1.897], [-4.557, 2.918, 1.897], [0.0, 2.961, 2.931], [-3.038, 2.961, 2.931], [0.0, 5.772, 3.02], [-3.038, 5.772, 3.02], [-4.557, 0.006, 4.054], [-1.519, 0.006, 4.054], [0.0, 2.826, 4.864], [-3.038, 2.826, 4.864], [-4.557, 1.616, 4.931], [-1.519, 1.616, 4.931], [-4.564, 4.229, 5.038], [-1.516, 4.228, 5.036], [-3.04, 3.049, 6.86], [-0.002, 3.041, 6.878], [-3.039, 5.664, 6.958], [-0.006, 5.665, 6.99], [-4.561, 4.454, 7.03], [-1.522, 4.45, 7.03], [-3.037, 1.463, 7.847], [-0.008, 1.462, 7.894], [-4.54, 1.504, 8.902], [-1.543, 1.512, 8.917], [-4.552, 4.318, 8.958], [-1.533, 4.31, 8.959], [-0.005, 4.385, 9.978], [-3.043, 4.296, 9.986], [-0.011, 0.199, 10.78], [-4.593, 1.382, 10.847], [-1.491, 1.405, 10.882], [-3.035, 0.076, 10.972], [-6.06, 2.824, 10.983], [-3.059, 2.752, 11.007], [-4.566, 1.479, 12.889], [-1.586, 1.514, 12.911], [-1.495, 4.342, 13.063], [-4.634, 4.473, 13.016], [-6.003, 3.004, 13.134], [-3.02, 5.732, 13.159], [-3.129, 2.971, 13.234], [-1.73, 1.292, 14.987], [-4.762, 1.674, 14.977], [-1.719, 4.604, 15.04], [-4.774, 4.196, 15.026], [-0.058, 0.032, 15.324], [-0.323, 2.927, 15.323], [-3.365, 0.03, 15.334], [-3.08, 2.944, 15.357], [-2.999, 2.934, 17.607], [-0.369, 2.929, 17.598], [-3.411, 0.054, 17.593], [0.014, 0.045, 17.555], [-4.734, 1.654, 17.261], [-1.69, 1.331, 17.262], [-4.728, 4.225, 17.336], [-1.693, 4.567, 17.359], [-1.664, 1.661, 19.505], [-4.763, 1.316, 19.461], [-1.702, 4.214, 19.469], [-4.713, 4.596, 19.447], [-3.078, 0.072, 19.727], [-0.298, 0.024, 19.806], [-3.357, 2.924, 19.688], [-0.029, 2.975, 19.736]]}}], "notes_on_the_results": {"notes": ["at this strain the contact's ideal crystal is unstable, and distorts in the cell as it does in the bulk; the interface energy is rough, since a thin film needn't distort just as that bulk does, and each 0.03 eV an atom between them is worth about 0.3 J/m², or 31% of a typical 1 J/m²", "at electron barriers under 0.31 eV the Fermi level is inside r²SCAN's own conduction band, whose electrons may hold the barrier up", "a negative interface energy may mean that the two crystals gain by reacting, or may come from where a free chemical potential was put in its range. The barrier is that of the arrangements found, and another search could give a different one", "the learned potential has this contact's own cell up to 44% from r²SCAN's, so its choice of cells is less sure", "the valence edge is the highest level on the k-mesh, without spin–orbit coupling, so the gap and the hole barrier may be a little over this method's converged values"]}, "run_times": ["structure search with the learned potential PET-MAD, 2 runs (126 to 181 atoms): 408 to 615 s each on 16 vCPUs (AMD EPYC, Intel Xeon).", "r²SCAN relaxation (126 atoms): 603 s on 16 vCPUs (Intel Xeon).", "r²SCAN single point (126 atoms): 570 s on 16 vCPUs (Intel Xeon).", "relaxation of the strained bulk contact with the learned potential PET-MAD (2 atoms): 17 s on 4 vCPUs (Intel Xeon).", "relaxations of a shaken bulk supercell with the learned potential PET-MAD (32 atoms): 44 s on 16 vCPUs (Intel Xeon).", "r²SCAN relaxation of a bulk supercell of the contact in the DFT code (32 atoms): 21 s on 16 vCPUs (AMD EPYC).", "r²SCAN single point of a bulk supercell of the contact in the DFT code, 2 runs (32 atoms): 16 to 61 s each on 16 vCPUs (AMD EPYC, Intel Xeon).", "r²SCAN single points of the bulk references in the DFT code (2 atoms): 3 s on 16 vCPUs (AMD EPYC)."]}